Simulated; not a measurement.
{"formula": "SrCoIrGe2", "space_group": "I-4m2", "property": "band gap", "method": {"name": "HSE06, without phonons or spin–orbit coupling", "program": "dft", "known_error": "In our tests HSE06 closed several narrow gaps, of up to 0.3 eV, and an optical one of 0.75 eV. A zero can also be false where the real crystal has a lower symmetry."}, "notes": ["The remaining notes are on the crystal's structure and ground state.", "r²SCAN puts the magnetic metals Cr, Fe and Co too low in energy beside many of their compounds, so one that has been made can seem unstable, most of all where that element is among its competing phases."], "caution": "Some of these results are doubtful; see the notes after them.", "values": {"band_gap_eV": 0.0, "sizes_of_the_largest_moments_within_atomic_spheres_μB": {"Co": 1.6}}, "structure": {"cell": {"a": 4.108, "c": 10.894}, "sites": [["Sr", "2a", 0, 0, 0], ["Co", "2c", 0, 0.5, 0.25], ["Ir", "2d", 0, 0.5, 0.75], ["Ge", "4e", 0, 0, 0.3651]], "relaxed_in": "r²SCAN", "starting_structure": "a calculated one from the Open Quantum Materials Database"}, "ground_state": {"method": "r²SCAN", "program": "dft", "energy_above_hull_meV_per_atom": 12, "band_gap_eV": 0.0, "band_gap_with_spin_orbit_eV": 0.0, "magnetic_order": "antiferromagnetic", "kind_of_order_is_decided_in_this_method": false}, "notes_on_the_results": {"notes": ["The moments change markedly in HSE06: one on Co is 1.60 μB, against 0.64 μB in r²SCAN.", "In a metal a hybrid usually overstates the moments of d electrons, so the larger moment needn't be the right one.", "The remaining notes are on the crystal's structure and ground state.", "The magnetic order is undecided, since the lowest states are too close to rank with confidence. Only some starts reach its moments, and DFT often gives such a metal moments that the real one lacks, so this one's may not be real."]}, "run_times": {"this_property": ["HSE06 single point with band energies (10 atoms, 100 k-points, bands at 6 k-points, spin-polarised): 42 min on 16 vCPUs (AMD EPYC).", "HSE06 single point, with its SCF unconverged, 2 runs (10 atoms, 100 k-points, spin-polarised): 78 s to 3.6 min each on 16 vCPUs (AMD EPYC).", "Together these used 12 vCPU-hours."]}}